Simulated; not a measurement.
{"formula": "Cs2Tl3AgF12", "space_group": "R-3m", "property": "effective masses", "method": {"name": "r²SCAN without spin–orbit coupling or phonons, as the bare bands' conductivity masses, averaged over each edge's carriers at 300 K", "program": "The DFT code and BoltzTraP2 26.3.1"}, "notes": ["A carrier's mass is the harmonic mean over directions.", "The distance to the next band is the least at one k-point, among the states within 0.1 eV of the edge.", "A density-of-states mass gives the effective density of states at 300 K, and can lie under the conductivity mass where a band isn't parabolic.", "Spin–orbit coupling on its heavy atoms can change the masses markedly.", "Spin–orbit coupling splits a degenerate valence top, and can make the holes' density-of-states mass lighter.", "Values are capped at 50 mₑ. A heavier mass is only rough, and the interpolation's noise can make it far too light.", "The remaining notes are on the crystal's structure and ground state.", "r²SCAN puts Cu's and Ag's filled d levels too high, so such a compound's gap is typically 1 to 2 eV too narrow, and can close.", "With spin–orbit coupling a gap in r²SCAN is usually too narrow, so it needn't be nearer the real one than the gap without."], "caution": "Some of these results are doubtful; see the notes after them.", "structure": {"cell": {"a": 8.298, "c": 18.138}, "sites": [["Cs", "6c", 0, 0, 0.3808], ["Tl", "9d", 0.5, 0, 0.5], ["Ag", "3a", 0, 0, 0], ["F", "18h", 0.1354, 0.8646, 0.1743], ["F", "18h", 0.1589, 0.8411, 0.948]], "relaxed_in": "r²SCAN", "starting_structure": "a calculated one from the Alexandria database"}, "values": {"electron_mass_mₑ": 0.65, "electron_masses_by_direction_mₑ": {"in the ab plane": 0.62, "along c": 0.72}, "electron_density_of_states_mass_mₑ": 0.64, "effective_density_of_conduction_states_at_300_K_per_cm3": 1.3e+19, "conduction_bottom_at": "Γ", "distance_to_the_next_conduction_band_eV": 2.37, "hole_mass_mₑ": "over 50", "hole_masses_by_direction_mₑ": {"in the ab plane": 47, "along c": "over 50"}, "hole_density_of_states_mass_mₑ": 25, "effective_density_of_valence_states_at_300_K_per_cm3": 3.1e+21, "valence_top_at": "Γ", "distance_to_the_next_valence_band_eV": 0.0}, "ground_state": {"method": "r²SCAN", "program": "dft", "energy_above_hull_meV_per_atom": 46, "magnetic_order": "none"}, "notes_on_the_results": {"notes": ["Holes, whose edge lies at Γ: 46.9 mₑ in the ab plane and 58 along c, with a harmonic mean of 50. Their density-of-states mass, with all bands and valleys, is 25.0 mₑ. Two bands meet at the edge, to within 5 meV.", "The gap of these bands, 1.16 eV, is well under HSE06's with spin–orbit coupling, 2.39, so their edges may be other states than the real ones, or have other shapes."], "on_the_method": {"known_error": "We have no test on bands as narrow as its holes', whose masses depend strongly on the functional, and whose real carriers often hop as small polarons."}}, "run_times": {"this_property": ["r²SCAN single point with band energies (18 atoms, 3×3×3 k-mesh, bands at 26 k-points): 20 s on 4 vCPUs (Intel Xeon).", "r²SCAN single point with band energies, 4 runs (18 atoms, 3×3×3 k-mesh): from 4 s (bands at 44 k-points) to 31 s (bands at 320 k-points) on 16 vCPUs, summing to 82 s.", "BoltzTraP2, band interpolation and Boltzmann transport (18 atoms, 3 bands, 103 irreducible k-points): 3 s on 4 vCPUs (Intel Xeon).", "Together these used 23 vCPU-minutes."]}}